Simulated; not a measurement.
{"formula": "Ti5C4N", "space_group": "Immm", "property": "optical response and colour of a metal", "method": {"name": "r²SCAN", "program": "dft", "known_error": "In our tests on 21 metals, its reflectance near 633 nm missed the measured one by 4 percentage points in the median, but by 19 to 28 in copper, TiN and AuAl₂, and in an earlier test by 38 in VN."}, "notes": ["The spectrum is that of independent particles, without local fields or spin–orbit coupling. The free electrons' damping isn't calculated, but taken as 0.1 eV. The transitions between bands are smeared by 0.1 eV, and their lifetimes, which would smooth peaks and dips, are left out.", "A reflectance is a flat surface's at normal incidence, and the colour is that of its mirror reflection in daylight. They and ε are means over polarisations. The film is free-standing and has that mean ε, and the sunlight is AM1.5G. The sphere is far smaller than the wavelength, and a value for a range is a mean over photon energy.", "The lowest plasmon is taken as the first energy at which ε₁ rises through zero with an ε₂ under 2, or under 5 if that zero is sharp. The strongest peak of energy loss can lie far higher. Over 8 eV ε₁ often grazes zero, so the plasmon can be many eV wide, and another zero could have counted. Its energy hasn't been tested against measurement."], "values": {"unscreened_plasma_energy_of_free_electrons_eV": 4.48, "least_unscreened_plasma_energy_over_polarisations_eV": 3.95, "polarisation_of_plasmon_and_onset": "along b", "lowest_plasmon_eV": 12.1, "interband_onset_eV": null, "reflectance_percent": {"450 nm": 45, "550 nm": 44, "633 nm": 44, "650 nm": 43}, "permittivity_at_633_nm": {"ε1": 11, "ε2": 15}, "interband_ε2": {"0.5 eV": 22, "0.75 eV": 15, "1 eV": 12, "1.25 eV": 9.9, "1.5 eV": 10, "2 eV": 15, "3 eV": 17, "5 eV": 11}, "colour_CIELAB": {"L*": 72, "a*": 1, "b*": -1, "C*": 2}, "sunlight_absorbed_by_an_opaque_piece_percent": 52, "daylight_through_a_10_nm_film_percent": 28, "width_of_hyperbolic_range_eV": 0.0, "absorption_of_a_small_sphere_in_water_um2_per_um3": {"400 to 700 nm": 10, "700 to 1350 nm": 7.9}, "mean_interband_ε2_from_800_to_2500_nm": 13}, "structure": {"cell": {"a": 3.045, "b": 4.307, "c": 15.236}, "sites": [["Ti", "2a", 0, 0, 0], ["Ti", "4i", 0, 0, 0.1999], ["Ti", "4i", 0, 0, 0.3991], ["C", "4j", 0.5, 0, 0.0992], ["C", "4j", 0.5, 0, 0.3014], ["N", "2d", 0.5, 0, 0.5]], "relaxed_in": "r²SCAN", "starting_structure": "a calculated one from the Alexandria database"}, "ground_state": {"method": "r²SCAN", "program": "dft", "energy_above_hull_meV_per_atom": 0, "magnetic_order": "none"}, "notes_on_the_results": {"notes": ["The free electrons' plasma energy is 4.48 eV (4.5 along a, 4.9 along b and 3.9 along c). The plasmon is given for light polarised along b, where the crystal conducts best. That polarisation's ε₁ first rises through zero at 1.14 eV, but with an ε₂ of 10 that is too damped to count as a plasmon. The lowest zero that is sharp, or has little loss, is the plasmon at 12.10 eV.", "Up to 8 eV, the mean ε₂ of the transitions between bands has a local peak of 18 at 3.1 eV. For light polarised along b, the ε₂ of the transitions between bands is already over 1 at 0.3 eV, the lowest energy that is looked at, so no onset is given. A clear window, in which it stays under 1 just above the plasmon, is looked for only where the plasmon lies under 5 eV.", "Between 0.5 and 5 eV, a small sphere of it in water absorbs with its most prominent peak at 1.16 eV, where its cross-section for each volume is 9.9 μm² per μm³ and ε is 0.56 + 10i for the polarisation that absorbs most. By 5 eV that cross-section has risen further, to 40. The sphere's plasmon needs ε₁ near −3.5 and a small ε₂.", "From 5.41 eV to 5.54 eV, ε₁ is negative for one polarisation and positive for another. But to count as hyperbolic it has to be larger in size than ε₂ in both, and no such range is 0.05 eV wide. Within that stretch it comes nearest at 5.51 eV, where ε is −0.05 + 12i along a, −0.23 + 11i along b and 0.23 + 11i along c."]}, "run_times": {"this_property": ["r²SCAN single point with independent-particle optics (10 atoms, 560 k-points, 60 empty bands): 40 min on 4 vCPUs (AMD EPYC)."]}}